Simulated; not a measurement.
{"step": "H2* + Br* → HBr* + H*", "face": "TiSi(210)", "about": "Part of a network of reactions for the thermal atomic layer deposition of TiSi on itself. The slab was cut from the crystal at rev-vdW-DF2's lattice (a = 6.520, b = 3.632, c = 4.994 Å), and is 8.2 Å thick, with its lowest 56% of atoms held and Si outermost. In rev-vdW-DF2 it had the lowest surface energy of 38 endings of 9 low-index faces that aren't polar, each in its smallest cell, at chemical potentials midway between those of the film's equilibria with its two neighbouring solids. In rev-vdW-DF2's tests of this slab with Cl, CO and an adatom, a finer k-mesh than the energies' moved an energy of adsorption by up to 0.005 eV (0.3%), a wider cell (where the site was the same) by 0.006 eV (0.4%), and more held layers by 0.03 eV (1.6%), where the percentages are of those energies' mean size.", "method": "Plane-wave PAW DFT in our DFT code. rev-vdW-DF2 made the structures and vibrations, from starts that learned potentials proposed, and r²SCAN+rVV10, optB88-vdW and RPBE are single points on those structures. optB88-vdW is close kin to rev-vdW-DF2, so their agreement shows little, and RPBE has no dispersion, so it binds large fragments too weakly. A star marks what is adsorbed. Each fragment is alone in its cell on a clean face, where a film that grows is crowded and rough. Energies are electronic, with no zero-point energy unless they say so. The slab is Ti32Si32, with its lowest 36 atoms held, in a cell of 0.97 nm² by 25 Å, with a dipole correction. Its k-mesh is 2×2 shifted for structures and 3×3 shifted for energies, which are extrapolated from a Gaussian smearing of 0.2 eV. Each energy had a search for lower electronic states. rev-vdW-DF2's also tested for a magnet, and the other methods have spin only where it found one. Wavenumbers are with the slab held still, so by the reduced mass the stretch of a bond to one of its atoms is too low, by up to about half where that atom is much the lighter. Reactants and products are each at their lowest found, and apart, from runs that aren't among those timed here. For a metal complex that any cycle doses, a whole silane, H2, O2, O3 and N2O, that is only among the forms in which it lands from the gas. Atoms count as bonded within 1.22 times the sum of their covalent radii plus 0.1 Å, and hollows of different stacking aren't told apart.", "search": "The learned potential PET-MAD began 18 scans and 40 guesses with the bonds half made, and refined the lowest, which it also tried at 24 other places. Another learned potential climbed from 32 copies of the lowest tops. DFT tried 2 of the lowest paths, and a lower one may exist. Moves between sites and conformers are taken to be faster than the step. One calculator jumped between all these structures, which is the likely cause of any warning on its trajectory's energy.", "known_errors": ["Against 15 barriers of small molecules on Ru, Rh, Ir and NiAl, derived from measurements (three are those of functionals that match molecular beams, one of them RPBE), the mean absolute error was 0.41 eV (46% of the mean size) in rev-vdW-DF2, 0.50 (55%) in r²SCAN+rVV10, 0.35 (39%) in optB88-vdW and 0.16 (18%) in RPBE. On average rev-vdW-DF2 put the 7 from the gas 0.56 eV (77%) too low, the 5 splittings on the surface 0.29 eV (31%) too low and the 3 recombinations 0.28 eV (22%) too high. In rev-vdW-DF2, 29 differences between them of over 0.2 eV (0.87 on average) were 58% off, and 86% had the right sign. So rev-vdW-DF2 missed our pass mark (0.2 eV and 25%, with differences under 50% off and 85% right in sign). RPBE met it. Trends between faces are barely tested. No measured case had a halogen, a precursor or a large ligand, or was on Mo or a silicide.", "A random 162 steps were searched again on PET-MAD alone, about three times as hard and from another seed. In rev-vdW-DF2 its top was over 0.1 eV lower (about 14% of a typical barrier) in 24, and that much higher in 11. Only 10 of the lower ones were converged saddles that lead to the products, and those were at most 0.5 eV lower.", "As a test of the program alone, VASP made r²SCAN+rVV10 single points on the same structures for 1099 steps of smaller fragments without spin. Its barriers differed from our DFT code's by a mean 0.004 eV (0.6% of their mean size), and by at most 0.03."], "outcome": "The top is a saddle that was converged on DFT's forces, with a negative curvature along its mode. DFT relaxations from its two sides gave the structures before and after it. Those could stop at 0.05 eV/Å, so either may be a shelf and no true minimum.", "top_above_the_reactants_eV": {"r²SCAN+rVV10": 1.58, "optB88-vdW": 1.62, "RPBE": 1.52}, "reaction_energy_eV": {"rev-vdW-DF2": 1.16, "r²SCAN+rVV10": 1.17, "optB88-vdW": 1.24, "RPBE": 1.17, "range": "0.08 eV, 7% of their mean size (0.08 eV without RPBE)", "signs": "agree"}, "rates": {"about": "By transition-state theory, at kT/h over the highest in free energy of the top and the two sides, with no tunnelling, diffusion or count of equivalent paths. Where two fragments meet, a constant is per site, and is to be multiplied by both coverages. The adsorbate's atoms vibrate harmonically on a rigid slab, with imaginary modes and those under 50 cm⁻¹ raised to that, which understates the entropy of what is loosely bound.", "°C": [200, 300, 400], "forward": {"rev-vdW-DF2_zero_point_change_to_the_top_eV": -0.11, "rev-vdW-DF2_prefactor_over_the_top_at_300_°C_per_s": "1.7e+13", "log10_rate_constant_per_s": {"rev-vdW-DF2": [-2.0, 0.7, 2.6], "r²SCAN+rVV10": [-2.5, 0.3, 2.3], "optB88-vdW": [-2.9, 0.0, 2.0], "RPBE": [-1.8, 0.8, 2.7], "range": [1.1, 0.8, 0.7], "range_without_RPBE": [0.9, 0.7, 0.6]}}, "backward": {"rev-vdW-DF2_zero_point_change_to_the_top_eV": -0.06, "rev-vdW-DF2_prefactor_over_the_top_at_300_°C_per_s": "1.5e+13", "log10_rate_constant_per_s": {"rev-vdW-DF2": [9.8, 10.5, 10.9], "r²SCAN+rVV10": [9.5, 10.2, 10.7], "optB88-vdW": [9.8, 10.4, 10.9], "RPBE": [10.1, 10.7, 11.1], "range": [0.6, 0.5, 0.4], "range_without_RPBE": [0.3, 0.3, 0.2]}}}, "in_rev-vdW-DF2": {"apart": {"H2*": "H to 1 Ti (×2)", "Br*": "Br to 1 Ti", "HBr*": "Br to 1 Ti", "H*": "H to 1 Si and 2 Ti"}, "along_the_path": {"before": {"eV_against_the_top_on_the_structures_mesh": -1.14, "parting_H1–H2_Å": 0.8, "forming_H2–Br3_Å": 3.04, "bonded": "H to 1 Ti (×2); Br to 2 Ti"}, "top": {"eV_against_the_top_on_the_structures_mesh": 0.0, "parting_H1–H2_Å": 1.64, "forming_H2–Br3_Å": 1.48, "bonded": "H to 2 Ti; Br to 1 Ti"}, "after": {"eV_against_the_top_on_the_structures_mesh": -0.21, "parting_H1–H2_Å": 3.24, "forming_H2–Br3_Å": 1.46, "bonded": "H to 1 Si and 2 Ti; Br to 1 Ti"}}, "at_the_top": {"bonds_to_the_slab_Å": {"H1–Ti(s)": [1.89, 1.9], "Br3–Ti(s)": [2.99]}, "own_bonds_Å": {"H2–Br3": 1.48}, "bader_charge_e": -0.52, "bader_charges_e": {"H1": -0.47, "H2": 0.15, "Br3": -0.2}, "work_function_eV": {"clean": 4.59, "with_it": 4.46}, "d_band_centre_of_the_bonded_atoms_when_clean_eV": 1.05, "largest_move_of_a_slab_atom_Å": 0.12, "wavenumbers_cm-1": "191i 33 43 79 210 275 887 1297 2057", "structure_Å": "H1 0.00 0.00 0.50; H2 -0.67 0.31 1.96; Br3 -1.76 1.03 2.66; Ti(s) 1.32 -0.47 -0.79; Ti(s) -1.48 0.85 -0.32"}}, "run_times": ["a search for a fragment's poses with the learned potential PET-MAD (66 atoms): 239 s on 16 vCPUs (Intel Xeon).", "a search for a step's saddles with the learned potential PET-MAD (67 atoms): 969 s on 16 vCPUs (Intel Xeon).", "rev-vdW-DF2 search for a saddle and its ends in our DFT code, with the learned potential PET-MAD choosing the steps, 2 runs (67 atoms): 594 to 718 s each on 16 vCPUs (Intel Xeon).", "rev-vdW-DF2 relaxation of a slab in our DFT code (64 atoms): 52 s on 16 vCPUs (Intel Xeon).", "rev-vdW-DF2 single point on a slab in our DFT code, with a search for lower electronic states, 3 runs (64 to 67 atoms): 60 to 474 s each on 16 vCPUs (AMD EPYC, Intel Xeon).", "r²SCAN+rVV10 single point on a slab in our DFT code, with a search for lower electronic states, 2 runs (64 to 67 atoms): 109 to 346 s each on 16 vCPUs (AMD EPYC, Intel Xeon).", "optB88-vdW single point on a slab in our DFT code, with a search for lower electronic states, 2 runs (64 to 67 atoms): 37 to 72 s each on 16 vCPUs (AMD EPYC, Intel Xeon).", "RPBE single point on a slab in our DFT code, with a search for lower electronic states, 2 runs (64 to 67 atoms): 32 to 83 s each on 16 vCPUs (Intel Xeon).", "searches for saddles and their ends with a learned potential, and not DFT (67 atoms): 33 s on one shared H100.", "rev-vdW-DF2 force constants of an adsorbate by finite differences in our DFT code (67 atoms): 276 s on 16 vCPUs (Intel Xeon)."]}